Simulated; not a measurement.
{"formula": "MgAgGa", "space_group": "Pmma", "property": "plasma frequency and Fermi velocity", "method": {"name": "r²SCAN", "program": "The DFT code and BoltzTraP2 26.3.1", "known_error": "In our tests on 28 metals, its plasma frequencies missed the measured ones by 13% in the median and were mostly too high, most of all in the magnets Fe and FeSn, at 1.7 and 2.6 times the measured."}, "notes": ["BoltzTraP2 interpolated the bands from 2080 irreducible k-points. The sums over the Fermi surface are at 300 K, without spin–orbit coupling. The plasma frequency is Drude's, unscreened. All electrons are taken to have one mean free path λ, which isn't calculated. Correlations that make electrons heavier are left out."], "values": {"plasma_frequency_eV": 7.37, "rms_fermi_velocity_1e5_m_per_s": 11.3, "resistivity_times_mean_free_path_1e-16_ohm_m2": 10.8, "lowest_plasma_frequency_eV": 6.19, "highest_plasma_frequency_eV": 7.91, "resistivity_times_mean_free_path_along_best_axis_1e-16_ohm_m2": 9.67, "resistivity_times_mean_free_path_along_worst_axis_1e-16_ohm_m2": 13.8}, "structure": {"cell": {"a": 4.66, "b": 3.002, "c": 7.768}, "sites": [["Mg", "2e", 0.25, 0, 0.2349], ["Ag", "2f", 0.25, 0.5, 0.905], ["Ga", "2f", 0.25, 0.5, 0.5733]], "relaxed_in": "r²SCAN", "starting_structure": "a calculated one from the Alexandria database"}, "ground_state": {"method": "r²SCAN", "program": "dft", "energy_above_hull_meV_per_atom": 35, "magnetic_order": "none"}, "notes_on_the_results": {"notes": ["The plasma frequency is 7.91 eV along b, 7.87 along a and 6.19 along c, with a root mean square of 7.37. On their own k-mesh, these sums have 0.29 states per eV and atom at the Fermi level.", "The resistivity times λ is 9.67 × 10⁻¹⁶ Ω m² along b, 9.88 along a and 13.8 along c, with a harmonic mean of 10.8.", "The remaining notes are on the crystal's structure and ground state.", "The crystal lies 35 meV per atom above another structure of this formula, one built by analogy with a form of MgAuGa, in space group P-62m."]}, "run_times": {"this_property": ["r²SCAN single point with band energies (6 atoms, 400 k-points, bands at 120 k-points): 26 s on 4 vCPUs (Intel Xeon).", "r²SCAN single point with band energies, 6 runs (6 atoms, 400 k-points): from 5 s (bands at 320 k-points) to 23 s (bands at 2,080 k-points) on 16 vCPUs, summing to 63 s.", "BoltzTraP2, band interpolation and Boltzmann transport, 4 runs (6 atoms, 4 bands): from 8 s (120 irreducible k-points) to 29 s (2,080 irreducible k-points) on 4 vCPUs (AMD EPYC), summing to 56 s.", "Together these used 22 vCPU-minutes."]}}